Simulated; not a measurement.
{"formula": "Ba2YPuO6", "space_group": "I4/m", "property": "relaxed structure and formation energy", "method": {"name": "r²SCAN+U (U = 1 eV on Pu)", "program": "dft", "known_error": "On 18 oxides and halides of Np and Pu in our tests, each left out of the fit of its elements' energies, it missed measured formation enthalpies by 0.04 eV per atom on average, but, partly against estimated enthalpies, it put some halides 0.05 to 0.27 too low."}, "notes": ["A learned potential took the relaxation's first steps, and DFT finished it. No distortion of lower symmetry was looked for, except any that an order of spins or orbitals brings, so the crystal may be unstable against one.", "The values with spin–orbit coupling rest on a further run, with no atom moved and the spins started along c. All the others leave it out.", "The hull is built from a list of measured and predicted phases of these elements, in the same method. Most of those were relaxed by a learned potential and then loosely by DFT, which in a few left the potential's cell as it was.", "The energies of the metals with a U, and of O₂, F₂ and Cl₂, each have a shift that is fitted to measured formation enthalpies.", "The density takes Pu's mass number as 244.", "A label such as O1 counts that element's sites, in the structure's order.", "The formation energy is relative to bcc Ba, hcp Y (ferromagnetic in r²SCAN, unlike the real metal; the moments lower that metal by about 40 meV per Y atom), Pu's fitted energy and O₂'s fitted energy.", "The moments on plutonium are the spins alone, without the orbital moment, which opposes the spin and is usually as large or larger. The real moments on plutonium, and their order, may be quite different, or they may vanish.", "Plutonium has no stable isotope, so this crystal is radioactive.", "Its gap is called direct or indirect in the zone of the magnetic cell, which is twice as large as the crystal's primitive cell and folds its bands.", "The formation energy isn't corrected for spin–orbit coupling.", "In our tests on NpO₂ and PuO₂, the gap in r²SCAN+U was 0.9 to 1.4 eV too narrow (against the measured gaps in McCleskey et al., J. Appl. Phys. 113, 013515, 2013).", "r²SCAN+U can choose the wrong magnetic order, or give one to a crystal that really has none."], "caution": "Some of these results are doubtful; see the notes after them.", "values": {"formation_energy_eV_per_atom": -3.412, "energy_above_hull_meV_per_atom": 0, "band_gap_eV": 2.03, "gap_is_direct": true, "least_direct_gap_eV": 2.03, "density_g_per_cm3": 7.18, "volume_Å3_per_atom": 16.28, "magnetic_order": "antiferromagnetic", "kind_of_order_is_decided_in_this_method": true, "net_moment_μB_per_formula_unit": 0.0, "band_gap_with_spin_orbit_eV": 2.02, "dimensions_of_bonding": 3, "is_polar": false, "nearest_neighbours_Å": {"Pu–O": 2.14, "Y–O": 2.24, "Ba–O": 2.79}, "neighbours": {"Ba": "12 O (4 at 2.79, 4 at 3.05 and 4 at 3.39 Å) [distorted BaO₁₂ cuboctahedron]", "Y": "6 O (2 at 2.24 and 4 at 2.25 Å) [YO₆ octahedron]", "Pu": "6 O at 2.14 Å [PuO₆ octahedron]", "O1": "1 Pu at 2.14 Å, 1 Y at 2.24 Å and 4 Ba at 3.05 Å", "O2": "1 Pu at 2.14 Å, 1 Y at 2.25 Å and 4 Ba (2 at 2.79 and 2 at 3.39 Å)"}, "shortest_distances_of_other_pairs_Å": {"Ba–Y": 3.75, "Ba–Pu": 3.75}, "lowest_mixture_of_other_formulas": [{"formula": "Ba3PuO6", "space_group": "P2_1/c", "share_of_atoms": 0.5, "formation_energy_eV_per_atom": -3.025, "structure_is_by_analogy": true}, {"formula": "Y2O3", "space_group": "Ia-3", "share_of_atoms": 0.25, "formation_energy_eV_per_atom": -3.96, "structure_is_from": "the Materials Project"}, {"formula": "BaPuO3", "space_group": "Pnma", "share_of_atoms": 0.25, "formation_energy_eV_per_atom": -3.381, "structure_is_from": "the Materials Project"}], "energy_above_that_mixture_meV_per_atom": -64}, "structure": {"cell": {"a": 6.093, "c": 8.771}, "sites": [["Ba", "4d", 0, 0.5, 0.25], ["Y", "2a", 0, 0, 0], ["Pu", "2b", 0, 0, 0.5], ["O", "4e", 0, 0, 0.2558], ["O", "8h", 0.2074, 0.3059, 0]], "relaxed_in": "r²SCAN+U (U = 1 eV on Pu)", "before_relaxation": {"source": "a calculated one from the Alexandria database", "space_group": "I4/m", "cell": {"a": 6.147, "c": 8.827}, "sites": [["Ba", "4d", 0, 0.5, 0.25], ["Y", "2a", 0, 0, 0], ["Pu", "2b", 0, 0, 0.5], ["O", "4e", 0, 0, 0.2568], ["O", "8h", 0.2103, 0.3044, 0]]}}, "notes_on_the_results": {"notes": ["Through its 12 O, Ba shares faces with 6 Ba, 4 Y and 4 Pu, and corners with 12 Ba. Through its 6 O, Y shares faces with 8 Ba, and corners with 6 Pu. Through its 6 O, Pu shares faces with 8 Ba, and corners with 6 Y.", "Learned potentials relaxed some other structures of this formula and put them higher, and DFT didn't calculate them, so one may still be lower. The nearest is in space group Fm-3m, and is estimated to lie about 25 meV per atom higher.", "The relaxed crystal is itself among the listed phases, one from Alexandria.", "Occupations of the f shells' natural orbitals, out of 1 for each spin, with U = 1 eV on Pu: Pu, majority 0.99 × 3, 0.31 × 2, 0.30, 0.01 and minority 0.21 × 3, 0.07 × 3, 0.00. These 5f orbitals are found without spin–orbit coupling, which would mix them, so the real states are combinations of them.", "The electrons with a U may settle in several states, and this is the lowest that a search found in this cell."]}, "run_times": {"relaxation_and_ground_state": ["The learned potential PET-OMat, first guess at the structure, which DFT may not use (10 atoms): 10 s on 4 vCPUs (AMD EPYC).", "r²SCAN+U single point, 11 runs: from 7 s (10 atoms, 4×4×4 k-mesh, light settings) to 53 s (10 atoms, 6×6×6 k-mesh, spin-polarised) on 4 vCPUs, summing to 5.2 min.", "r²SCAN+U single point, 3 runs (spin-polarised): from 17 s (20 atoms, 32 k-points, light settings) to 58 s (20 atoms, 108 k-points) on 16 vCPUs (Intel Xeon), summing to 1.9 min.", "r²SCAN+U search for the lowest filling of the orbitals, 2 runs (spin-polarised, light settings): 44 s (20 atoms, 12 k-points) and 71 s (10 atoms, 16 k-points) on 4 vCPUs (Intel Xeon).", "r²SCAN+U relaxation (10 atoms, 4×4×4 k-mesh, spin-polarised, 5 steps): 38 s on 4 vCPUs (AMD EPYC).", "r²SCAN+U single point with band energies, 4 runs (20 atoms, spin-polarised): from 40 s (24 k-points, bands at 9 k-points) to 1.9 min (108 k-points, bands at 145 k-points) on 16 vCPUs (Intel Xeon), summing to 5.7 min.", "r²SCAN+U+SOC single point with band energies (20 atoms, 24 k-points, bands at 9 k-points): 3.5 min on 16 vCPUs (Intel Xeon).", "Together these used 3.5 vCPU-hours."]}}